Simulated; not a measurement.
{"formula": "LiCdInSe3", "space_group": "Cm", "property": "spin–orbit splittings at the band edges", "method": {"name": "r²SCAN with spin–orbit coupling", "program": "dft", "known_error": "In our tests on 11 semiconductors with no atom heavier than tellurium, r²SCAN's split-off energies were typically 5% under the measured ones (in Carrier and Wei, arXiv:cond-mat/0403409), while its gaps are usually too narrow, and its spin splittings have had only one test against measurement (Sakano et al., arXiv:1205.3005)."}, "notes": ["The bands, and so the gap, were made self-consistent with spin–orbit coupling, with no atom moved.", "The remaining notes are on the crystal's structure and ground state.", "The gap in r²SCAN+rVV10 is typically 20 to 30% too narrow, by our tests."], "values": {"r²SCAN_gap_without_the_coupling_eV": 1.58, "r²SCAN_gap_with_the_coupling_eV": 1.5, "valence_top_at": "Γ", "conduction_bottom_at": "Γ", "valence_split_off_energy_eV": 0.37, "valence_spin_splitting_meV": 0, "valence_spin_splitting_coefficient_α_eV_Å": 0.11, "conduction_spin_splitting_meV": 0, "conduction_spin_splitting_coefficient_α_eV_Å": "under 0.05"}, "structure": {"cell": {"a": 14.008, "b": 4.215, "c": 5.971, "beta": 115.11}, "sites": [["Li", "2a", 0, 0, 0], ["Cd", "2a", 0.3386, 0, 0.3228], ["In", "2a", 0.6633, 0, 0.6369], ["Se", "2a", 0.1614, 0, 0.9007], ["Se", "2a", 0.5026, 0, 0.2223], ["Se", "2a", 0.8381, 0, 0.5898]], "relaxed_in": "r²SCAN+rVV10", "starting_structure": "a calculated one, made by putting other elements into a structure from the Materials Project or the Crystallography Open Database and relaxing it with the learned potential PET-OMat"}, "ground_state": {"method": "r²SCAN+rVV10", "program": "dft", "energy_above_hull_meV_per_atom": 9, "magnetic_order": "none"}, "notes_on_the_results": {"notes": ["Without the coupling, the valence edge at Γ has three levels within 158 meV. With it, the second pair of levels there lies 99 meV lower than the first, and the third 432 meV lower. That fits one threefold level which the crystal field has split, with a split-off energy of 366 meV, though the levels' orbitals weren't examined.", "Without the coupling, the conduction edge isn't a threefold level that lies clear of the other bands, so it gets no split-off energy.", "Spins at the valence edge: the band's two branches lie within 1 meV of each other. Near Γ they part by 2αk, with a linear coefficient α of 0.11 eV Å along [0 1 0], 0.07 along [1 0 3], and next to nothing at right angles to both. The spins circle round the point at right angles to k, in Rashba's pattern. Their component along any one axis makes up at most 82% of their squared length, with each direction of k weighted by its splitting squared. But the spin–orbit field that splits the branches keeps less to one axis than the spins do, since they follow it more fully along some axes than along others. The field's share, which is the largest α² over the sum of α² along α's three principal axes, is 71%, and counts as the overall share. Rashba's pattern makes up 86% of the spins' squared length, with the same weights.", "Spins at the conduction edge: the band's two branches lie within 1 meV of each other. Near Γ they have no splitting that is linear in k, or one with a coefficient under 0.05 eV Å. The fit gives about 0.035, which is too small to be resolved here."]}, "run_times": {"this_property": ["r²SCAN single point, 2 runs (6 atoms): 11 s (64 k-points) and 32 s (243 k-points) on 4 vCPUs (Intel Xeon).", "r²SCAN single point with band energies, 2 runs (6 atoms, 64 k-points): 17 s (bands at 5 k-points) and 18 s (bands at 110 k-points) on 4 vCPUs (Intel Xeon).", "r²SCAN+SOC single point with band energies (6 atoms, 64 k-points, with a search for the band edges over many further k-points): 23 s on 16 vCPUs (Intel Xeon).", "Together these used 11 vCPU-minutes."]}}